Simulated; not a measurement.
{"formula": "PbCrVO5", "space_group": "C2/c", "property": "refractive index and optical absorption", "method": {"name": "r²SCAN+U by independent particles, moved to HSE06's gap, without excitons, local fields, phonons or spin–orbit coupling", "program": "dft", "known_error": "We have no test on magnets, and in our tests on 54 other crystals with direct gaps over 1.2 eV, it missed the refractive index measured below the gap by 3% on average."}, "notes": ["In a magnet one shift for all transitions is crude, and those within an ion's own shell, which colour many such crystals, are missing. If p, d or f levels of Pb form a band edge, spin–orbit coupling mixes them, which can brighten a weak or forbidden transition, though not one that parity forbids, and can shrink the spread between polarisations.", "The onsets share the error of HSE06's gap. In our tests on 44 magnetic insulators of 3d metals, HSE06 missed the measured gap, mostly an edge of absorption, by 0.7 eV on average, and was usually too wide.", "The remaining notes are on the crystal's structure and ground state.", "In our tests on oxides, the gap in r²SCAN with a U missed measured ones by 0.5 eV on average, and was about as often too wide as too narrow.", "r²SCAN+U can choose the wrong magnetic order, or give one to a crystal that really has none."], "values": {"refractive_index_at_long_wavelengths": 2.25, "electronic_permittivity": 5.06, "refractive_index_at_589_nm": 2.35, "refractive_index_at_589_nm_by_polarisation": {"at 12° from a": 2.31, "at 37° from c": 2.32, "along b": 2.4}, "birefringence_at_long_wavelengths": 0.078, "birefringence_at_589_nm": 0.092, "abbe_number": 16, "onset_of_direct_absorption_at_1_per_μm_eV": 3.09, "onset_above_band_gap_eV": 0.48, "onset_of_direct_absorption_at_10_per_μm_eV": 3.48, "direct_absorption_at_589_nm_per_μm": 0, "efficiency_of_an_ideal_solar_cell_0.5_μm_thick_by_direct_absorption_percent": 3.1}, "structure": {"cell": {"a": 6.983, "b": 9.179, "c": 7.314, "beta": 115.26}, "sites": [["Pb", "4e", 0, 0.3064, 0.25], ["Cr", "4a", 0, 0, 0], ["V", "4e", 0, 0.6881, 0.25], ["O", "4e", 0, 0.065, 0.25], ["O", "8f", 0.094, 0.2039, 0.6086], ["O", "8f", 0.1989, 0.4209, 0.9044]], "relaxed_in": "r²SCAN+U (U = 1 eV on Cr and 1 eV on V)", "starting_structure": "a calculated one from the Alexandria database"}, "ground_state": {"method": "r²SCAN+U", "program": "dft", "energy_above_hull_meV_per_atom": 43, "magnetic_order": "antiferromagnetic"}, "notes_on_the_results": {"notes": ["Every transition is moved up by 1.25 eV, which makes the least direct gap 2.93 eV, as in HSE06. The band gap in HSE06 is 2.61 eV, and without phonons nothing is absorbed between the two.", "The transition across r²SCAN+U's least direct gap, at Γ, is forbidden or nearly so: its Kane energy 2|p|²/m is under 0.01 eV. The first transition at that point whose mean Kane energy is 1 eV or more lies 2.69 eV higher.", "Some polarisation reaches 1 per μm at 3.06 eV, and at 3.30 eV all of them do, a spread of 0.24 eV. The first polarisation lies along b and the last nearly perpendicular to the bc plane, 90° apart.", "Up to 10 eV, the mean ε₂, smoothed by 0.1 eV, has peaks of 1.6 at 3.6 eV and 7.7 at 8.3 eV.", "Sunlight (AM1.5G) offers 4.9 mA/cm² above the band gap of 2.61 eV, of which a film 500 nm thick on a mirror, with no reflection at its front, absorbs 1.5 by direct transitions. With only the radiative loss of a perfect absorber with that gap, a film's efficiency would be 3.1%. With so indirect a gap a real film also absorbs with a phonon's help, as silicon does, and could be far more efficient."]}, "run_times": {"this_property": ["HSE06 single point with band energies (16 atoms, 45 k-points, bands at 6 k-points, spin-polarised): 60 s on 16 vCPUs (Intel Xeon).", "r²SCAN+U single point with independent-particle optics (16 atoms, 175 k-points, 138 bands, k·p interpolation between the k-points, spin-polarised): 44 s on 16 vCPUs (AMD EPYC).", "r²SCAN+U single point with independent-particle optics (16 atoms, 175 k-points, 1 k-point for the optics, 43 empty bands, spin-polarised): 74 s on 16 vCPUs (Intel Xeon).", "Together these used 47 vCPU-minutes."]}}